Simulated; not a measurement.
{"formula": "Cu2NiTaO6", "space_group": "P1", "property": "orbital make-up of the electronic states", "method": {"name": "r²SCAN+U (U = 3 eV on Cu and 2.4 eV on Ni), with Löwdin's projections of the states", "program": "our DFT code", "known_error": "In our tests on eleven compounds of Cr to Ni, VASP's U, which acts on other orbitals than our DFT code's, gave the d states 1 to 9 points more of the valence edge, in one made the lowest empty state another band's, and moved the d states' centre up by up to 0.4 eV and the anion's p down by up to 0.6 in the five where those were compared, while another choice of orbitals often changes a share by 10 to 60% of itself."}, "notes": ["Our DFT code projects the states on free atoms' orbitals, made orthogonal by Löwdin's method, and our own script averages over energy, so counts and shares are approximate.", "A shell's centre is the mean energy of the middle 80% of its filled states, over all its element's atoms, and its marks are the means around their 10% and 90% points. Its count includes its share of the bonds, so a formally empty shell has one too.", "What a shell has below the lowest energy that is counted, as in the 2s bands of N, O and F, is left out, so its count can be short.", "Energies are from the valence-band top, and states are counted down to −12 eV. A shell may have gaps between its marks, so its centre is a mean and needn't be a level. Weight in a distant band can pull a mark far out, and the centre too.", "The U lowers the filled states of the shell that it acts on and raises the empty ones, so these figures depend on its size.", "The shares of the highest filled and the lowest empty state are means over any states that are degenerate with them. Those within 0.3 eV can differ, since a flatter band nearby can outweigh that state.", "The rest of the states lies in shells that aren't named, such as most elements' outer s, or in no orbital, as between the atoms. Most metals' empty p shells aren't projected on, so their neighbours' counts and shares take in part of that weight.", "These states are calculated without spin–orbit coupling, which would split Ta 5d.", "The remaining notes are on the crystal's structure and ground state.", "In our tests on ten oxides and oxychlorides of divalent Cu, the gap in r²SCAN with a U missed measured ones by 0.4 eV on average, and was from 1.0 too narrow to 0.4 too wide.", "r²SCAN+U can choose the wrong magnetic order, or give one to a crystal that really has none.", "Where Cu is beyond divalent, the gap and the moments can be false: r²SCAN with a U gave both to LaCuO₃, whose films are paramagnetic metals (Wang et al., arXiv:2504.07369, 2025)."], "caution": "The crystal's structure or ground state is in some doubt; see the notes after the results.", "values": {"filled_shells": {"Cu 3d": {"electrons_per_atom": 9.1, "centre_eV": -4.11, "lower_mark_eV": -6.3, "upper_mark_eV": -1.7}, "Ni 3d": {"electrons_per_atom": 8.2, "centre_eV": -2.78, "lower_mark_eV": -5.4, "upper_mark_eV": -1.0}, "Ta 5d": {"electrons_per_atom": 2.3, "centre_eV": -4.43, "lower_mark_eV": -6.3, "upper_mark_eV": -1.7}, "O 2p": {"electrons_per_atom": 5.0, "centre_eV": -3.15, "lower_mark_eV": -6.0, "upper_mark_eV": -0.8}}, "shares_within_0.3_eV_of_the_valence_band_top_percent": {"O 2p": 67, "Cu 3d": 20, "Ni 3d": 10, "Ta 5d": 2, "the rest": 3}, "shares_within_0.3_eV_of_the_conduction_band_bottom_percent": {"O 2p": 50, "Cu 3d": 43, "Ta 5d": 2, "Ni 3d": 2, "the rest": 4}, "shares_of_the_highest_filled_state_percent": {"O 2p": 65, "Cu 3d": 31, "Ni 3d": 2, "Ta 5d": 1, "the rest": 2}, "shares_of_the_lowest_empty_state_percent": {"Cu 3d": 47, "O 2p": 47, "Ta 5d": 1, "Ni 3d": 1, "the rest": 5}, "other_spins_edge_below_the_valence_band_top_eV": 0.09, "other_spins_edge_above_the_conduction_band_bottom_eV": 0.84, "top_and_bottom_have_opposite_spins": true}, "structure": {"cell": {"a": 5.007, "b": 5.084, "c": 5.405, "alpha": 63.45, "beta": 89.26, "gamma": 61.29}, "sites": [["Cu", "1a", 0, 0, 0], ["Cu", "1a", 0.5117, -0.0131, 0.5101], ["Ni", "1a", 0.793, 0.4103, 0.398], ["Ta", "1a", 0.2972, 0.4037, 0.9065], ["O", "1a", 0.071, 0.5398, 0.1757], ["O", "1a", 0.2277, 0.8639, 0.7151], ["O", "1a", 0.39, 0.9088, 0.206], ["O", "1a", 0.5915, 0.2006, 0.7073], ["O", "1a", 0.7033, 0.1919, 0.206], ["O", "1a", 0.9379, 0.4669, 0.7147]], "relaxed_in": "r²SCAN+U (U = 3 eV on Cu and 2.4 eV on Ni)", "starting_structure": "a calculated one from the Alexandria database"}, "ground_state": {"method": "r²SCAN+U", "program": "our DFT code", "energy_above_hull_meV_per_atom": 108, "magnetic_order": "ferrimagnetic", "kind_of_order_is_decided_in_this_method": false}, "notes_on_the_results": {"notes": ["The remaining notes are on the crystal's structure and ground state.", "The magnetic order is undecided, since the lowest states are too close to rank with confidence.", "The gap depends on the order: in r²SCAN+U and on the same k-points, another state, with opposed spins and no net moment, has a gap that is 0.13 eV wider.", "The electrons with a U may settle in several states, and this is the lowest that a search found in this cell."]}, "run_times": {"this_property": ["Our DFT code, r²SCAN+U single point with density of states (10 atoms, 336 k-points, 2,340-point k-mesh for the density of states, spin-polarised): 3.0 min on 16 vCPUs (AMD EPYC)."]}}